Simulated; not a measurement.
{"formula": "Ni5Si3", "space_group": "Cmmm", "property": "plasma frequency and Fermi velocity", "method": {"name": "r²SCAN", "program": "The DFT code and BoltzTraP2 26.3.1", "known_error": "In our tests on 28 metals, its plasma frequencies missed the measured ones by 13% in the median and were mostly too high, most of all in the magnets Fe and FeSn, at 1.7 and 2.6 times the measured."}, "notes": ["BoltzTraP2 interpolated the bands from 396 irreducible k-points. The sums over the Fermi surface are at 300 K, without spin–orbit coupling. The plasma frequency is Drude's, unscreened. All electrons are taken to have one mean free path λ, which isn't calculated. Correlations that make electrons heavier are left out."], "caution": "The crystal's structure or ground state is in some doubt; see the notes after the results.", "structure": {"cell": {"a": 6.326, "b": 7.34, "c": 3.676}, "sites": [["Ni", "2a", 0, 0, 0], ["Ni", "4e", 0.25, 0.25, 0], ["Ni", "4h", 0.2965, 0, 0.5], ["Si", "2b", 0.5, 0, 0], ["Si", "4j", 0, 0.2081, 0.5]], "relaxed_in": "r²SCAN", "starting_structure": "a calculated one from the Alexandria database"}, "values": {"plasma_frequency_eV": 5.3, "rms_fermi_velocity_1e5_m_per_s": 5.41, "resistivity_times_mean_free_path_1e-16_ohm_m2": 9.78, "lowest_plasma_frequency_eV": 4.62, "highest_plasma_frequency_eV": 6.04, "resistivity_times_mean_free_path_along_best_axis_1e-16_ohm_m2": 7.5, "resistivity_times_mean_free_path_along_worst_axis_1e-16_ohm_m2": 14.4}, "ground_state": {"method": "r²SCAN", "program": "dft", "energy_above_hull_meV_per_atom": 57, "magnetic_order": "none"}, "notes_on_the_results": {"notes": ["The plasma frequency is 6.04 eV along c, 5.16 along b and 4.62 along a, with a root mean square of 5.30. On their own k-mesh, these sums have 0.39 states per eV and atom at the Fermi level.", "The resistivity times λ is 7.50 × 10⁻¹⁶ Ω m² along c, 9.64 along b and 14.4 along a, with a harmonic mean of 9.78.", "The remaining notes are on the crystal's structure and ground state.", "Another structure of this formula, one built by analogy with a form of Ni₅Ge₃, in space group C2/c, lies 29 meV per atom below the crystal."]}, "run_times": {"this_property": ["r²SCAN single point with band energies (8 atoms, 512 k-points, bands at 155 k-points): 16 s on 4 vCPUs (AMD EPYC).", "r²SCAN single point with band energies, 2 runs (8 atoms, 512 k-points): 9 s (bands at 320 k-points) and 10 s (bands at 396 k-points) on 16 vCPUs (AMD EPYC).", "BoltzTraP2, band interpolation and Boltzmann transport, 2 runs (8 atoms, 4 bands): 6 s (155 irreducible k-points) and 7 s (396 irreducible k-points) on 4 vCPUs (AMD EPYC).", "Together these used 7.0 vCPU-minutes."]}}